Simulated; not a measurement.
{"formula": "NaPtRhO4", "space_group": "Imma", "property": "relaxed structure and formation energy", "method": {"name": "r²SCAN", "program": "our DFT code", "known_error": "On oxides and halides in our tests, it missed measured formation enthalpies by 0.07 eV per atom and volumes by 1% on average. Its competing phases and elements may have used any of our builds. Put on one zero, their energies agreed within 0.13 meV per atom in nine of ten, but about one magnetic run in fifty ended in another state."}, "notes": ["A learned potential took the relaxation's first steps, and DFT finished it. No distortion of lower symmetry was looked for, except any that an order of spins or orbitals brings, so the crystal may be unstable against one.", "The values with spin–orbit coupling rest on a further run, with no atom moved. All the others leave it out. In our tests on six compounds, our DFT code and VASP differed by 0.01 eV per atom on average in the coupling's effect on the formation energy.", "The hull is built from a list of measured and predicted phases of these elements, in the same method. Most of those were relaxed by a learned potential and then loosely by DFT, which in a few left the potential's cell as it was.", "In our tests the cohesive energies of 22 transition metals missed by 0.4 eV per atom on average, and a compound carries its elements' errors in proportion.", "A label such as O1 counts that element's sites, in the structure's order.", "The formation energy is relative to bcc Na, fcc Pt, fcc Rh and O₂ molecules.", "Our list of phases has no other structure of this formula, so none was compared.", "In our tests on compounds of Rh, Ir, Pd, Pt or Au with oxygen or a halogen, the gap in r²SCAN was typically 30 to 50% narrower than HSE06's, which may itself be too wide."], "structure": {"cell": {"a": 6.235, "b": 6.266, "c": 8.839}, "sites": [["Na", "4e", 0, 0.25, 0.6274], ["Pt", "4a", 0, 0, 0], ["Rh", "4c", 0.25, 0.25, 0.25], ["O", "8h", 0, 0.0389, 0.2286], ["O", "8i", 0.2079, 0.25, 0.0188]], "relaxed_in": "r²SCAN", "before_relaxation": {"source": "a calculated one from the Alexandria database", "space_group": "Imma", "cell": {"a": 6.324, "b": 6.361, "c": 8.967}, "sites": [["Na", "4e", 0, 0.25, 0.6278], ["Pt", "4a", 0, 0, 0], ["Rh", "4c", 0.25, 0.25, 0.25], ["O", "8h", 0, 0.0401, 0.2286], ["O", "8i", 0.2078, 0.25, 0.0194]]}}, "values": {"formation_energy_eV_per_atom": -1.076, "energy_above_hull_meV_per_atom": 2, "cohesive_energy_eV_per_atom": 4.44, "band_gap_eV": 1.46, "gap_is_direct": false, "least_direct_gap_eV": 1.49, "density_g_per_cm3": 7.4, "volume_Å3_per_atom": 12.33, "magnetic_order": "none", "formation_energy_with_spin_orbit_eV_per_atom": -1.09, "band_gap_with_spin_orbit_eV": 1.5, "least_direct_gap_with_spin_orbit_eV": 1.52, "dimensions_of_bonding": 3, "is_polar": false, "nearest_neighbours_Å": {"Pt–O": 2.04, "Rh–O": 2.05, "Na–O": 2.21}, "neighbours": {"Na": "4 O (2 at 2.21 and 2 at 2.23 Å) [NaO₄ tetrahedron]", "Pt": "6 O at 2.04 Å [PtO₆ octahedron, angles 79 to 101°]", "Rh": "6 O (4 at 2.05 and 2 at 2.06 Å) [RhO₆ octahedron, angles 79 to 101°]", "O1": "1 Pt at 2.04 Å, 2 Rh at 2.05 Å and 1 Na at 2.21 Å", "O2": "2 Pt at 2.04 Å, 1 Rh at 2.06 Å and 1 Na at 2.23 Å"}, "shortest_distances_of_other_pairs_Å": {"Rh–Rh": 3.12, "Pt–Rh": 3.13, "Pt–Pt": 3.13, "Na–Pt": 3.65, "Na–Rh": 3.66, "Na–Na": 3.8}, "lowest_mixture_of_other_formulas": [{"formula": "NaRh2O4", "space_group": "Pnma", "share_of_atoms": 0.5, "formation_energy_eV_per_atom": -1.208, "structure_is_from": "the Materials Project"}, {"formula": "NaPt3O6", "space_group": "Cmmm", "share_of_atoms": 0.357, "formation_energy_eV_per_atom": -0.862, "structure_is_from": "Alexandria"}, {"formula": "Na2PtO3", "space_group": "Fddd", "share_of_atoms": 0.086, "formation_energy_eV_per_atom": -1.335, "structure_is_from": "the Materials Project"}, {"formula": "NaPt3O4", "space_group": "Pm-3n", "share_of_atoms": 0.057, "formation_energy_eV_per_atom": -0.91, "structure_is_from": "the Materials Project"}], "energy_above_that_mixture_meV_per_atom": 2}, "notes_on_the_results": {"notes": ["Through its 4 O, Na shares corners with 6 Pt and 6 Rh. Through its 6 O, Pt shares edges with 2 Pt and 4 Rh, and corners with 6 Na. Through its 6 O, Rh shares edges with 4 Pt and 2 Rh, and corners with 6 Na.", "The relaxed crystal is itself among the listed phases, one from Alexandria.", "No moments survive from a start with parallel spins.", "The band gap is indirect, from the zone-boundary point k = (0, 0.5, 0.5) to a point near k = (0.44, 0.38, 0). The least direct gap lies at a point near k = (0.44, 0.38, 0). Here k is in the reciprocal axes of the conventional cell."]}, "run_times": {"relaxation_and_ground_state": ["The learned potential PET-MAD, first guess at the structure, which DFT may not use (14 atoms): 7 s on 4 vCPUs (AMD EPYC).", "Our DFT code, r²SCAN single point, 3 runs (14 atoms): from 11 s (48 k-points) to 18 s (4×4×4 k-mesh, spin-polarised) on 4 vCPUs (Intel Xeon), summing to 46 s.", "Our DFT code, r²SCAN relaxation (14 atoms, 4×4×4 k-mesh, 4 steps): 17 s on 4 vCPUs (Intel Xeon).", "Our DFT code, r²SCAN single point with band energies, 2 runs (14 atoms, 4×4×4 k-mesh): 19 s (bands at 30 k-points) and 20 s (bands at 76 k-points) on 4 vCPUs (Intel Xeon).", "Our DFT code, r²SCAN+SOC single point with band energies (14 atoms, 48 k-points, bands at 11 k-points): 13 s on 16 vCPUs (Intel Xeon).", "Together these used 11 vCPU-minutes."]}}